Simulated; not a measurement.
{"material": "amorphous Zn₅₅Sn₃₀Ga₁₅ oxide", "nominal_atomic_percent": {"Ga": 6.32, "O": 57.89, "Sn": 12.63, "Zn": 23.16}, "how_its_cells_were_made": "The learned potential PET-MAD-S 1.6 cooled 6 melts of about 97 atoms (starting temperature 3200 to 3800 K) at 71 to 83 K/ps, with its pressure corrected to DFT's, to 45% of their starting temperature, and then to 300 K in a few ps. VASP, in r²SCAN+rVV10 without spin, then relaxed each glass's atoms and volume at 0 K. Springs kept the hot anions from pairing. So fast a quench leaves more disorder than a real glass has, and the composition may really crystallise or unmix.", "cells": 6, "density": {"method": "The volume that VASP's r²SCAN+rVV10 gave after the learned potential's quench.", "known_error": "It was 4% from the measured density (root mean square) in 45 oxide glasses and dense films.", "g_per_cm3": 5.93}, "thermal_conductivity": {"method": "Calculated by the harmonic theory of Allen and Feldman, in r²SCAN+rVV10 without spin, by our plane-wave PAW DFT code. That relaxed each cell's atoms again at its volume, to 0.003 eV/Å, and found its force constants by perturbation theory, at 500 eV and Γ. They were interpolated to 4×4×4 wavevectors, with the long-ranged forces of the Born charges. A mode's diffusivity sums its couplings to the others by the heat flux, and we gave that sum's delta function a Gaussian's standard deviation of 1 to 1.1 meV, which is four spacings of the lower half of the modes. The modes have Bose–Einstein statistics, and the structure is frozen at every temperature. Anharmonicity, the long free paths of sound waves, any electrons' heat and a film's interfaces are left out.", "known_error": "It usually reads low, and it failed its check on films. For about 55 bulk oxide glasses at room temperature, it gave a median 0.8 of the measured value, and 0.65 to 1.1 for eight in ten. About a quarter of those were measured as diffusivities, which we multiplied by our own heat capacities. For 19 oxide and nitride films the median was 0.8 too, but that range was 0.5 to 1.6, and it predicted the changes between one laboratory's films no better than assuming none. In–Zn and In–Ga–Zn oxides read 0.45 to 0.75, and no oxide of Hf or Zr could be checked. Other temperatures are nearly unchecked, and the cold values can be much lower still, as Si₃N₄'s was at 100 K.", "numerical_tests": "In tests on three to fourteen oxide cells each, other k-points, a higher cutoff or HSE06 moved the value at 300 K by under 2%. Twice the atoms moved Al₂O₃'s by 2%, and SiO₂'s by −1 ± 8%. VASP's force constants, with our own sum, agreed within 3% in two cells.", "cautions": ["Some of these results are doubtful; see the notes after them."], "at_300_k_w_per_m_k": 0.789, "its_standard_error_over_the_cells": 0.01, "by_cell_at_300_k_w_per_m_k": {"1": 0.803, "2": 0.813, "3": 0.797, "4": 0.794, "5": 0.721, "6": 0.805}, "thermal_diffusivity_at_300_k_mm2_per_s": 0.301, "by_temperature_w_per_m_k": {"100 K": 0.45, "150 K": 0.588, "200 K": 0.681, "250 K": 0.745, "300 K": 0.789, "400 K": 0.842, "500 K": 0.871, "600 K": 0.888}, "notes_on_the_results": {"cautions": ["In cells 2 and 5, the Bragg reflections are near or over our limit for a glass, so there may be some crystalline order."]}}, "minimum_thermal_conductivity": {"method": "Cahill and Pohl's formula, for comparison, with the speeds of sound from Voigt's averages of VASP's r²SCAN+rVV10 elastic constants. For those a learned potential proposed how the ions follow a strain.", "known_error": "For about 75 oxides and nitrides, the value at 300 K was a median 1.0 times the measured one, and 0.7 to 1.6 for eight in ten. Such cells' Young's moduli average about a fifth under the measured ones, so the speeds are probably a tenth low.", "longitudinal_and_transverse_speeds_km_per_s": [5.17, 2.61], "at_300_k_w_per_m_k": 0.96, "at_high_temperature_w_per_m_k": 1.1}, "thermodynamics": {"method": "Our harmonic sums over the same r²SCAN+rVV10 modes of our DFT code, at constant volume.", "known_error": "They weren't checked against measurements. They leave out anharmonicity, expansion, the glass transition and the configurational entropy.", "heat_capacity_j_per_g_k": {"100 K": 0.199, "150 K": 0.288, "200 K": 0.356, "250 K": 0.406, "300 K": 0.443, "400 K": 0.488, "500 K": 0.514, "600 K": 0.529}, "vibrational_entropy_at_300_k_j_per_k_and_mole_of_atoms": 21.5, "zero_point_energy_mev_per_atom": 63.6}, "vibrations": {"method": "Our sums over the same harmonic r²SCAN+rVV10 modes and Allen–Feldman diffusivities of our DFT code, with the cells pooled. A participation ratio is 1 where all atoms share a mode's energy equally.", "known_error": "They weren't checked against measurements. In four cells of various glasses, VASP's wavenumbers agreed within about 5 cm⁻¹ (root mean square). So small a cell describes the lowest band poorly, and overstates a localised mode's participation ratio.", "columns": ["per cent of the modes", "their mean diffusivity in mm²/s", "per cent of the conductivity at 300 K", "their mean participation ratio at Γ", "per cent of the infrared intensity at Γ, by the Born charges of every cell"], "by_wavenumber_per_cm": {"0 to 50": [1.5, 0.944, 6.2, 0.18, 0.2], "50 to 100": [9.2, 0.443, 17.2, 0.29, 1.3], "100 to 150": [12.3, 0.386, 19.7, 0.34, 2.4], "150 to 200": [10.2, 0.356, 14.6, 0.38, 3.8], "200 to 250": [8.8, 0.308, 10.5, 0.4, 5.4], "250 to 300": [7.8, 0.222, 6.4, 0.37, 6.6], "300 to 350": [6.0, 0.18, 3.8, 0.31, 9.2], "350 to 400": [5.6, 0.189, 3.5, 0.24, 11.3], "400 to 450": [5.8, 0.215, 3.8, 0.23, 14.7], "450 to 500": [6.1, 0.233, 4.0, 0.25, 14.5], "500 to 550": [6.0, 0.237, 3.7, 0.25, 9.3], "550 to 600": [6.1, 0.202, 2.9, 0.22, 8.6], "600 to 650": [5.3, 0.185, 2.1, 0.19, 5.3], "650 to 700": [4.6, 0.124, 1.1, 0.12, 3.3], "700 to 750": [3.0, 0.069, 0.4, 0.07, 2.4], "750 to 800": [1.5, 0.027, 0.1, 0.03, 1.3], "800 to 850": [0.2, 0.014, 0.0, 0.02, 0.3], "850 to 900": [0.1, 0.011, 0.0, 0.01, 0.1]}}, "dielectric_response": {"method": "Perturbation theory in r²SCAN+rVV10 by our DFT code, on a shifted 2×2×2 mesh, with the ions' part from the harmonic modes at Γ. One soft mode can dominate that part in a cell, so these are medians over every cell.", "known_error": "These weren't themselves checked against measurements. In 356 oxide cells both constants were a median 2% above those of a method in VASP, whose static constant erred by about 25% against measured oxides. That one was 1.6 to 1.8 times too high for five of nine films with much La or Zr, and only 0.4 to 0.6 of the four highest measured constants, those of Nb₂O₅, SrTa₂O₆, LaLuO₃ and a bismuth borate.", "electronic_dielectric_constant": 4.14, "static_dielectric_constant": 14.6, "mean_born_charges_e": {"Ga": 2.92, "O": -2.05, "Sn": 3.94, "Zn": 2.17}}, "run_times": ["r²SCAN+rVV10 relaxation, perturbation theory with a field and Allen–Feldman sums in our DFT code, 6 runs (95 to 100 atoms): 439 to 759 s each on 16 vCPUs (AMD EPYC)."]}